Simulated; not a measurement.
{"formula": "Cu4ScTe4", "space_group": "I-42m", "property": "Bader charges", "method": {"name": "r²SCAN, with Bader's analysis of the density", "program": "our DFT code", "known_error": "In our tests on over 100 crystals, our DFT code's and VASP's mean charges of an element differed by 0.01 e in the median, and by about 0.3 e at most, in perchlorates, where our DFT code's match a calculation with all the electrons."}, "notes": ["Sites are numbered by element in the order of the structure's list, and are given only where an element's atoms differ by 0.05 e or more.", "A Bader charge is not an oxidation state: in a salt it's usually smaller, and in an alloy it also counts how the atoms share the space.", "Our own script averages the atoms' charges, and gives any maximum of the density on a bond between two like atoms of a non-metal or metalloid to those atoms.", "Electrons between the atoms, as in an electride, count as an atom's unless the density has a maximum there.", "The values leave out spin–orbit coupling."], "values": {"mean_charges_e": {"Cu": 0.15, "Sc": 1.58, "Te": -0.55}, "charges_of_unlike_sites_e": {"Cu1": 0.12, "Cu2": 0.18}, "mean_basin_volumes_Å3": {"Cu": 17.0, "Sc": 11.5, "Te": 35.0}}, "structure": {"cell": {"a": 5.99, "c": 12.248}, "sites": [["Cu", "4c", 0, 0.5, 0], ["Cu", "4e", 0, 0, 0.2347], ["Sc", "2a", 0, 0, 0], ["Te", "8i", 0.2351, 0.2351, 0.371]], "relaxed_in": "r²SCAN", "starting_structure": "a calculated one from the Alexandria database"}, "ground_state": {"method": "r²SCAN", "program": "our DFT code", "energy_above_hull_meV_per_atom": 54, "magnetic_order": "none"}, "run_times": {"this_property": ["Our DFT code, r²SCAN single point with Bader charges (9 atoms, 392 k-points): 70 s on 4 vCPUs (Intel Xeon)."]}}